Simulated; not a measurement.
{"material": "amorphous Sb₄₀Se₅₂Te₈", "nominal_atomic_percent": {"Sb": 40.0, "Se": 52.0, "Te": 8.0}, "how_its_cells_were_made": "A learned potential (a NEP) cooled 6 melts of about 100 atoms (starting temperature 1200 K) at 0.7 to 2.1 K/ps, under 0.3 GPa, and another, PET-MAD, annealed them. VASP, in r²SCAN+rVV10 without spin, then relaxed each glass's atoms and volume at 0 K. The melts were cooled under a load, which was chosen to bring six trial glasses near their measured densities. So fast a quench leaves more disorder than a real glass has, and the composition may really crystallise or unmix.", "cell": "Number 3 of 6. One cell's values scatter about the glass's.", "atoms_in_the_cell": {"Sb": 40, "Se": 52, "Te": 8}, "structure": {"method": "A learned potential's quench, last relaxed in r²SCAN+rVV10 by our DFT code.", "cubic_cell_side_angstrom": 14.763, "positions_angstrom": {"Sb": [[8.52, 3.82, 12.37], [2.64, 14.61, 4.86], [2.56, 7.96, 11.8], [3.5, 8.5, 4.14], [5.53, 7.14, 6.8], [10.68, 1.01, 4.93], [1.96, 3.35, 2.75], [8.75, 0.11, 1.55], [6.54, 0.84, 5.3], [1.78, 5.77, 6.06], [3.55, 0.23, 0.49], [13.44, 12.77, 9.95], [3.45, 11.77, 12.14], [0.18, 5.24, 12.49], [3.19, 9.66, 8.54], [11.14, 1.66, 0.8], [5.13, 4.89, 10.2], [9.52, 10.85, 14.59], [0.92, 11.73, 1.62], [6.07, 0.54, 12.33], [5.7, 3.71, 0.47], [8.59, 7.44, 13.39], [6.38, 12.16, 9.08], [12.15, 7.86, 6.6], [12.31, 2.34, 12.39], [13.9, 10.14, 13.41], [12.25, 10.01, 2.03], [9.36, 4.85, 2.85], [4.07, 2.61, 7.07], [8.05, 12.23, 4.85], [4.96, 10.64, 1.2], [11.72, 4.22, 9.2], [6.67, 7.51, 2.96], [11.0, 11.79, 7.0], [10.73, 7.84, 10.07], [0.77, 0.47, 11.74], [10.03, 12.34, 11.05], [12.84, 4.06, 5.43], [14.07, 12.95, 5.25], [2.15, 7.45, 1.77]], "Se": [[14.71, 7.74, 11.68], [4.43, 8.18, 0.52], [4.88, 1.72, 2.16], [6.54, 5.86, 13.42], [9.52, 10.76, 8.87], [13.45, 11.2, 7.79], [7.62, 2.1, 14.2], [0.4, 14.51, 3.4], [1.51, 9.88, 14.54], [1.45, 13.12, 13.16], [6.86, 2.91, 10.53], [5.48, 13.57, 14.29], [13.64, 2.7, 10.16], [4.64, 0.06, 7.16], [10.15, 6.68, 7.8], [9.43, 13.27, 13.8], [6.14, 13.56, 3.74], [8.58, 1.88, 3.51], [14.2, 5.36, 0.23], [8.33, 14.31, 6.65], [6.73, 4.61, 2.79], [14.56, 10.08, 3.29], [11.84, 5.76, 11.34], [7.67, 7.39, 5.38], [9.05, 7.36, 1.95], [10.81, 9.74, 5.37], [10.79, 10.17, 12.38], [2.76, 5.55, 12.78], [2.78, 7.19, 9.25], [0.58, 5.38, 3.74], [3.18, 3.3, 9.39], [12.75, 8.3, 0.09], [4.2, 5.64, 5.04], [7.32, 9.72, 13.68], [10.03, 1.71, 11.42], [0.73, 14.15, 9.37], [13.0, 12.01, 0.49], [10.33, 4.14, 0.52], [13.68, 5.16, 7.69], [8.33, 7.27, 10.78], [6.55, 5.12, 8.03], [3.2, 11.04, 3.19], [1.5, 8.36, 5.84], [1.73, 2.05, 6.06], [1.65, 12.71, 6.34], [7.51, 12.59, 11.36], [7.06, 10.3, 2.69], [12.34, 1.93, 3.06], [13.16, 14.63, 12.66], [1.67, 10.66, 10.45], [10.46, 3.34, 6.23], [3.44, 5.15, 1.67]], "Te": [[5.57, 9.64, 10.04], [13.36, 0.59, 6.75], [0.17, 2.93, 0.51], [12.02, 6.51, 4.17], [4.23, 13.74, 10.26], [3.73, 2.03, 13.06], [11.59, 14.56, 8.71], [10.21, 12.93, 3.11]]}}, "density": {"method": "The volume that VASP's r²SCAN+rVV10 gave after the learned potential's quench.", "known_error": "It was about 4% under the measured density in 32 chalcogenide glasses and films.", "g_per_cm3": 5.16}, "thermal_conductivity": {"method": "Calculated by the harmonic theory of Allen and Feldman, in r²SCAN+rVV10 without spin, by our plane-wave PAW DFT code. That relaxed the cell's atoms again at its volume, to 0.003 eV/Å, and found its force constants by perturbation theory, at 300 eV and Γ. They were interpolated to 4×4×4 wavevectors, with the long-ranged forces of the Born charges. A mode's diffusivity sums its couplings to the others by the heat flux, and we gave that sum's delta function a Gaussian's standard deviation of 0.32 meV, which is four spacings of the lower half of the modes. The modes have Bose–Einstein statistics, and the structure is frozen at every temperature. Anharmonicity, the long free paths of sound waves, any electrons' heat and a film's interfaces are left out.", "known_error": "It usually reads low, and it failed its check on changes. For about 35 chalcogenide glasses and films at room temperature, it gave a median of about 0.75 of the measured value, and 0.6 to 1.15 for eight in ten. Most bulk selenides read about 0.7, as did Ge₂Sb₂Te₅, the best-measured film, while one laboratory's films and two Te-rich glasses mostly read high. It followed the changes among bulk Ge–Ga–Se glasses, but among like tellurides it did worse than assuming none. Other temperatures are unchecked, and many such glasses soften or crystallise below 600 K.", "at_300_k_w_per_m_k": 0.157, "along_x_y_and_z_at_300_k_w_per_m_k": [0.156, 0.155, 0.161], "by_temperature_w_per_m_k": {"100 K": 0.14, "150 K": 0.15, "200 K": 0.154, "250 K": 0.156, "300 K": 0.157, "400 K": 0.158, "500 K": 0.159, "600 K": 0.159}}, "dielectric_response": {"method": "Perturbation theory in r²SCAN+rVV10 by our DFT code, on one shifted k-point, with the ions' part from the harmonic modes at Γ. One soft mode can dominate that part in a cell.", "known_error": "These weren't checked against measurements, and defect levels in a quenched cell's gap can inflate them. In 99 chalcogenide cells the electronic constant was a median 6% above that of a method in VASP, and the static one 9%.", "electronic_dielectric_constant": 10.4, "static_dielectric_constant": 24.0, "mean_born_charges_e": {"Sb": 2.99, "Se": -2.11, "Te": -1.23}}, "notes_on_the_results": {"remarks": ["2 of the 6 melts showed Bragg peaks at first, and ended amorphous only when cooled again, faster."]}, "run_times": ["r²SCAN+rVV10 relaxation, perturbation theory with a field and Allen–Feldman sums in our DFT code (100 atoms): 1,740 s on 16 vCPUs (AMD EPYC)."]}